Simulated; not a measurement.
{"formula": "Cu5AgZn6", "space_group": "Cmmm", "property": "optical response and colour of a metal", "method": {"name": "r²SCAN", "program": "dft", "known_error": "In our tests on 21 metals, its reflectance near 633 nm missed the measured one by 4 percentage points in the median, but by 19 to 28 in copper, TiN and AuAl₂, and in an earlier test by 38 in VN."}, "notes": ["The spectrum is that of independent particles, without local fields or spin–orbit coupling. The free electrons' damping isn't calculated, but taken as 0.1 eV. The transitions between bands are smeared by 0.1 eV, and their lifetimes, which would smooth peaks and dips, are left out.", "A reflectance is a flat surface's at normal incidence, and the colour is that of its mirror reflection in daylight. They and ε are means over polarisations. The film is free-standing and has that mean ε, and the sunlight is AM1.5G. The sphere is far smaller than the wavelength, and a value for a range is a mean over photon energy.", "r²SCAN puts the filled d bands of Cu too high, so any transitions from them begin too low, in a true metal by some tenths of an eV.", "The lowest plasmon is taken as the first energy at which ε₁ rises through zero with an ε₂ under 2, or under 5 if that zero is sharp. The strongest peak of energy loss can lie far higher. Over 8 eV ε₁ often grazes zero, so the plasmon can be many eV wide, and another zero could have counted. Its energy hasn't been tested against measurement."], "structure": {"cell": {"a": 3.902, "b": 11.739, "c": 6.805}, "sites": [["Cu", "2a", 0, 0, 0], ["Cu", "4i", 0, 0.3338, 0], ["Cu", "4j", 0, 0.3286, 0.5], ["Ag", "2d", 0, 0, 0.5], ["Zn", "4l", 0, 0.5, 0.2366], ["Zn", "8n", 0, 0.1702, 0.2421]], "relaxed_in": "r²SCAN", "starting_structure": "a calculated one from the Alexandria database"}, "values": {"unscreened_plasma_energy_of_free_electrons_eV": 9.22, "least_unscreened_plasma_energy_over_polarisations_eV": 9.11, "polarisation_of_plasmon_and_onset": "none, as they are those of the mean ε", "lowest_plasmon_eV": 11.72, "interband_onset_eV": null, "reflectance_percent": {"450 nm": 56, "550 nm": 57, "633 nm": 86, "650 nm": 91}, "permittivity_at_633_nm": {"ε1": -11, "ε2": 3.0}, "interband_ε2": {"0.5 eV": 25, "0.75 eV": 5.6, "1 eV": 2.2, "1.25 eV": 1.1, "1.5 eV": 0.6, "2 eV": 2.7, "3 eV": 10, "5 eV": 5.3}, "plasmonic_quality_−ε1/ε2_at_633_nm": 3.6, "colour_CIELAB": {"L*": 82, "a*": 11, "b*": 5, "C*": 12}, "sunlight_absorbed_by_an_opaque_piece_percent": 18, "daylight_through_a_10_nm_film_percent": 42, "width_of_hyperbolic_range_eV": 0.0, "absorption_of_a_small_sphere_in_water_um2_per_um3": {"400 to 700 nm": 23, "700 to 1350 nm": 0.49}, "mean_interband_ε2_from_800_to_2500_nm": 4.4}, "ground_state": {"method": "r²SCAN", "program": "dft", "energy_above_hull_meV_per_atom": 30, "magnetic_order": "none"}, "notes_on_the_results": {"notes": ["The free electrons' plasma energy is 9.22 eV (9.4 along a, 9.1 along b and 9.1 along c). With the transitions between bands, the lowest plasmon lies at 11.72 eV, where the mean ε₁ rises through zero and ε₂, with the free electrons' part, is 1.4.", "Up to 8 eV, the mean ε₂ of the transitions between bands has a local peak of 10 at 2.6 eV. It is already over 1 at 0.3 eV, the lowest energy that is looked at, so no onset is given. But it falls under 1 higher up. Counting only energies below 5 eV, it stays there longest from 1.28 eV, and that stretch ends at 1.88 eV. A clear window, in which it stays under 1 just above the plasmon, is looked for only where the plasmon lies under 5 eV.", "At 633 nm, depending on the polarisation, it reflects 87% along a, 87% along b and 84% along c, a contrast of 3 points.", "Between 0.5 and 5 eV, a small sphere of it in water absorbs with its most prominent peak at 2.09 eV, where its cross-section for each volume is 30 μm² per μm³ and ε is −6.5 + 5.6i. By 5 eV that cross-section has risen further, to 101. The sphere's plasmon needs ε₁ near −3.5 and a small ε₂.", "The remaining notes are on the crystal's structure and ground state.", "The crystal's relaxation began in space group C2/m with 12 atoms in the primitive cell, and ended within 0.03 Å of the higher symmetry of space group Cmmm."]}, "run_times": {"this_property": ["r²SCAN single point with independent-particle optics (12 atoms, 384 k-points, 146 bands, k·p interpolation between the k-points): 4.9 min on 4 vCPUs (Intel Xeon)."]}}